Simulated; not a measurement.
{"formula": "Sr2PtSn2", "space_group": "C2/m", "property": "plasma frequency and Fermi velocity", "method": {"name": "r²SCAN", "program": "The DFT code and BoltzTraP2 26.3.1", "known_error": "In our tests on 28 metals, its plasma frequencies missed the measured ones by 13% in the median and were mostly too high, most of all in the magnets Fe and FeSn, at 1.7 and 2.6 times the measured."}, "notes": ["BoltzTraP2 interpolated the bands from 614 irreducible k-points. The sums over the Fermi surface are at 300 K, without spin–orbit coupling. The plasma frequency is Drude's, unscreened. All electrons are taken to have one mean free path λ, which isn't calculated. Correlations that make electrons heavier are left out."], "structure": {"cell": {"a": 11.743, "b": 4.741, "c": 11.616, "beta": 117.38}, "sites": [["Sr", "4i", 0.0008, 0, 0.1684], ["Sr", "4i", 0.1886, 0, 0.6146], ["Pt", "4i", 0.2804, 0, 0.1581], ["Sn", "4i", 0.3325, 0, 0.9442], ["Sn", "4i", 0.4857, 0, 0.6205]], "relaxed_in": "r²SCAN", "starting_structure": "a calculated one from the Alexandria database"}, "values": {"plasma_frequency_eV": 3.06, "rms_fermi_velocity_1e5_m_per_s": 4.87, "resistivity_times_mean_free_path_1e-16_ohm_m2": 27.8, "lowest_plasma_frequency_eV": 2.09, "highest_plasma_frequency_eV": 4.07, "resistivity_times_mean_free_path_along_best_axis_1e-16_ohm_m2": 16.6, "resistivity_times_mean_free_path_along_worst_axis_1e-16_ohm_m2": 51.2}, "ground_state": {"method": "r²SCAN", "program": "dft", "energy_above_hull_meV_per_atom": 20, "magnetic_order": "none"}, "notes_on_the_results": {"notes": ["The plasma frequency is 4.07 eV along b, 2.67 along [101] and 2.09 at 2° from [10−1], with a root mean square of 3.06. On their own k-mesh, these sums have 0.43 states per eV and atom at the Fermi level.", "The resistivity times λ is 16.6 × 10⁻¹⁶ Ω m² along b, 35.6 at 7° from [101] and 51.2 at 8° from [10−1], with a harmonic mean of 27.8."]}, "run_times": {"this_property": ["r²SCAN single point with band energies, 5 runs (10 atoms, 196 k-points): from 12 s (bands at 82 k-points) to 31 s (bands at 320 k-points) on 16 vCPUs (AMD EPYC), summing to 2.1 min.", "BoltzTraP2, band interpolation and Boltzmann transport, 3 runs (10 atoms, 6 bands): from 2 s (82 irreducible k-points) to 4 s (614 irreducible k-points) on 4 vCPUs (AMD EPYC), summing to 9 s.", "Together these used 35 vCPU-minutes."]}}